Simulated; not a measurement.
{"formula": "Sr5Bi2Sb2", "space_group": "Cmce", "property": "Bader charges", "method": {"name": "r²SCAN+rVV10, with Bader's analysis of the density", "program": "our DFT code", "known_error": "In our tests on over 100 crystals, our DFT code's and VASP's mean charges of an element differed by 0.01 e in the median, and by about 0.3 e at most, in perchlorates, where our DFT code's match a calculation with all the electrons."}, "notes": ["A Bader charge is not an oxidation state: in a salt it's usually smaller, and in an alloy it also counts how the atoms share the space.", "Our own script averages the atoms' charges, and gives any maximum of the density on a bond between two like atoms of a non-metal or metalloid to those atoms.", "The values leave out spin–orbit coupling.", "The remaining notes are on the crystal's structure and ground state.", "Without spin–orbit coupling, the gap in r²SCAN+rVV10 of a compound of Pb, Bi or Po can be far wider than the real one, as it is in PbTe and Bi₂Te₃."], "structure": {"cell": {"a": 17.157, "b": 8.697, "c": 8.717}, "sites": [["Sr", "4a", 0, 0, 0], ["Sr", "16g", 0.1443, 0.1685, 0.3347], ["Bi", "8d", 0.199, 0, 0], ["Sb", "8f", 0, 0.1178, 0.6181]], "relaxed_in": "r²SCAN+rVV10", "starting_structure": "a calculated one from the Alexandria database"}, "values": {"mean_charges_e": {"Sr": 1.37, "Bi": -1.97, "Sb": -1.45}, "mean_basin_volumes_Å3": {"Sr": 22.1, "Bi": 57.8, "Sb": 49.6}}, "ground_state": {"method": "r²SCAN+rVV10", "program": "our DFT code", "energy_above_hull_meV_per_atom": 8, "magnetic_order": "none"}, "notes_on_the_results": {"notes": ["The remaining notes are on the crystal's structure and ground state.", "Spin–orbit coupling takes the ground state's density of states at the Fermi level from 0.00 to 0.25 per eV per atom."]}, "run_times": {"this_property": ["Our DFT code, r²SCAN+rVV10 single point with Bader charges (18 atoms, 72 k-points): 16 s on 16 vCPUs (AMD EPYC)."]}}